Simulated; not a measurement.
{"formula": "CaTiO3", "space_group": "I4/mcm", "property": "Bader charges", "method": {"name": "r²SCAN, with Bader's analysis of the density", "program": "our DFT code", "known_error": "In our tests on over 100 crystals, our DFT code's and VASP's mean charges of an element differed by 0.01 e in the median, and by about 0.3 e at most, in perchlorates, where our DFT code's match a calculation with all the electrons."}, "notes": ["A Bader charge is not an oxidation state: in a salt it's usually smaller, and in an alloy it also counts how the atoms share the space.", "Our own script averages the atoms' charges, and gives any maximum of the density on a bond between two like atoms of a non-metal or metalloid to those atoms.", "The remaining notes are on the crystal's structure and ground state.", "The gap in r²SCAN is typically 20 to 30% too narrow, by our tests."], "structure": {"cell": {"a": 5.362, "c": 7.778}, "sites": [["Ca", "4b", 0, 0.5, 0.25], ["Ti", "4c", 0, 0, 0], ["O", "4a", 0, 0, 0.25], ["O", "8h", 0.1914, 0.6914, 0]], "relaxed_in": "r²SCAN", "starting_structure": "a calculated one from the Materials Project"}, "values": {"mean_charges_e": {"Ca": 1.62, "Ti": 2.34, "O": -1.32}, "mean_basin_volumes_Å3": {"Ca": 11.6, "Ti": 6.6, "O": 12.6}}, "ground_state": {"method": "r²SCAN", "program": "our DFT code", "energy_above_hull_meV_per_atom": 18, "magnetic_order": "none"}, "notes_on_the_results": {"notes": ["The remaining notes are on the crystal's structure and ground state.", "The crystal lies 18 meV per atom above another structure of this formula, a measured one (COD 1567488) in space group Pnma."]}, "run_times": {"this_property": ["Our DFT code, r²SCAN single point with Bader charges (10 atoms, 7×7×7 k-mesh): 8 s on 4 vCPUs (AMD EPYC)."]}}